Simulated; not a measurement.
{"formula": "CaIr2O6", "space_group": "Pnma", "property": "relaxed structure and formation energy", "method": {"name": "r²SCAN", "program": "our DFT code", "known_error": "On oxides and halides in our tests, it missed measured formation enthalpies by 0.07 eV per atom and volumes by 1% on average. Its competing phases and elements may have used any of our builds. Put on one zero, their energies agreed within 0.13 meV per atom in nine of ten, but about one magnetic run in fifty ended in another state."}, "notes": ["A learned potential took the relaxation's first steps, and DFT finished it. No distortion of lower symmetry was looked for, except any that an order of spins or orbitals brings, so the crystal may be unstable against one.", "The values with spin–orbit coupling rest on a further run, with no atom moved and the spins started along c. All the others leave it out. In our tests on six compounds, our DFT code and VASP differed by 0.01 eV per atom on average in the coupling's effect on the formation energy.", "The hull is built from a list of measured and predicted phases of these elements, in the same method. Most of those were relaxed by a learned potential and then loosely by DFT, which in a few left the potential's cell as it was.", "In our tests the cohesive energies of 22 transition metals missed by 0.4 eV per atom on average, and a compound carries its elements' errors in proportion.", "A label such as O1 counts that element's sites, in the structure's order.", "The formation energy is relative to fcc Ca, fcc Ir and O₂ molecules.", "Without a U, r²SCAN can turn an insulating oxide or halide with moments into a metal.", "The magnetic orders were compared without spin–orbit coupling, which is strong on Ir, and can change which is lowest.", "r²SCAN can give a metal moments that are too large, or that the real one lacks, and can choose the wrong order."], "caution": "Some of these results are doubtful; see the notes after them.", "structure": {"cell": {"a": 10.926, "b": 7.276, "c": 5.285}, "sites": [["Ca", "4c", 0.0454, 0.25, 0.0398], ["Ir", "8d", 0.1386, 0.5013, 0.5593], ["O", "4c", 0.1461, 0.25, 0.4345], ["O", "4c", 0.3738, 0.25, 0.1861], ["O", "8d", 0.0237, 0.5428, 0.2731], ["O", "8d", 0.2143, 0.0653, 0.8777]], "relaxed_in": "r²SCAN", "before_relaxation": {"source": "a guess, made by putting other elements into another crystal's structure, and relaxing or resizing it with learned potentials", "space_group": "Pnma", "cell": {"a": 10.805, "b": 7.268, "c": 5.325}, "sites": [["Ca", "4c", 0.0468, 0.25, 0.0415], ["Ir", "8d", 0.1392, 0.5008, 0.5573], ["O", "4c", 0.1475, 0.25, 0.4337], ["O", "4c", 0.3764, 0.25, 0.1805], ["O", "8d", 0.0242, 0.5456, 0.2741], ["O", "8d", 0.2133, 0.0652, 0.8741]]}}, "values": {"formation_energy_eV_per_atom": -1.411, "energy_above_hull_meV_per_atom": 4, "cohesive_energy_eV_per_atom": 5.12, "band_gap_eV": 0.0, "states_at_fermi_level_per_eV_per_atom": 0.28, "unenhanced_sommerfeld_coefficient_mJ_per_K2_per_mol_of_atoms": 0.65, "density_g_per_cm3": 8.23, "volume_Å3_per_atom": 11.67, "magnetic_order": "antiferromagnetic", "kind_of_order_is_decided_in_this_method": true, "net_moment_μB_per_formula_unit": 0.0, "formation_energy_with_spin_orbit_eV_per_atom": -1.442, "band_gap_with_spin_orbit_eV": 0.0, "states_at_fermi_level_with_spin_orbit_per_eV_per_atom": 0.5, "dimensions_of_bonding": 3, "is_polar": false, "nearest_neighbours_Å": {"Ir–O": 1.93, "Ca–O": 2.36}, "neighbours": {"Ca": "8 O at 2.36 to 2.47 Å", "Ir": "6 O at 1.93 to 2.01 Å [IrO₆ octahedron, angles 79 to 98°]", "O1": "2 Ir at 1.95 Å (140° apart) and 1 Ca at 2.36 Å", "O2": "2 Ir at 1.93 Å (139° apart) and 1 Ca at 2.37 Å", "O3": "2 Ir at 1.99 and 2.01 Å (101° apart) and 2 Ca at 2.36 and 2.47 Å", "O4": "2 Ir at 1.93 and 1.94 Å (137° apart) and 1 Ca at 2.44 Å"}, "shortest_distances_of_other_pairs_Å": {"Ir–Ir": 3.09, "Ca–Ir": 3.29, "Ca–Ca": 3.79}, "lowest_mixture_of_other_formulas": [{"formula": "Ca2Ir2O7", "space_group": "Fd-3m", "share_of_atoms": 0.611, "formation_energy_eV_per_atom": -1.795, "structure_is_from": "Alexandria"}, {"formula": "IrO2", "space_group": "P4_2/mnm", "share_of_atoms": 0.333, "formation_energy_eV_per_atom": -0.949, "structure_is_from": "the Materials Project"}, {"formula": "O2", "space_group": "C2/m", "share_of_atoms": 0.056, "formation_energy_eV_per_atom": -0.028, "structure_is_from": "the Materials Project"}], "energy_above_that_mixture_meV_per_atom": 4}, "notes_on_the_results": {"notes": ["The states at the Fermi level are averaged over about 0.1 eV. Its bands overlap so little that this average may be what gives it most of them, so they and the Sommerfeld coefficient are only rough.", "Through its 8 O, Ca shares edges with 2 Ca and 6 Ir, and corners with 4 Ir. Through its 6 O, Ir shares edges with 3 Ca and 1 Ir, and corners with 2 Ca and 4 Ir (Ir–O–Ir 137 to 140°).", "An estimate puts this formula's other structure higher. It rests on a stored DFT result in VASP's r²SCAN, shifted by a fit to the scale of our DFT code's r²SCAN. Only the shift depends on a structure that a learned potential relaxed. The nearest is in space group P-31m, and is estimated to lie about 10 meV per atom higher.", "The relaxed crystal is itself among the listed phases, one built by analogy with a form of CaTa₂O₆.", "Any gap is under 0.05 eV, as the valence and conduction bands touch or nearly do.", "With spin–orbit coupling it has no gap, as the valence and conduction bands overlap by at least 0.09 eV.", "By the formula's charges, its Ir has four 5d electrons, and in an octahedron spin–orbit coupling usually leaves such an ion with no moment (J = 0). So the real crystal may well have no moments on Ir, and no order of them. In our tests K₂OsBr₆ and Ba₂YIrO₆ kept their moments even with the coupling, though both are really non-magnetic (Warzanowski et al., doi:10.1103/PhysRevB.108.125120, 2023; and Hammerath et al., arXiv:1707.06027, 2017).", "Spin–orbit coupling takes its largest spin moment from 0.58 to 0.34 μB."]}, "run_times": {"relaxation_and_ground_state": ["The learned potential PET-MAD, first guess at the structure, which DFT may not use (36 atoms): 23 s on 4 vCPUs (AMD EPYC).", "Our DFT code, r²SCAN single point, 25 runs: from 12 s (36 atoms, 105 k-points, light settings) to 2.6 min (36 atoms, 240 k-points, spin-polarised) on 16 vCPUs (AMD EPYC), summing to 25 min.", "Our DFT code, r²SCAN relaxation, 9 runs (spin-polarised): from 54 s (36 atoms, 108 k-points, 6 steps) to 4.6 min (36 atoms, 108 k-points, 7 steps) on 16 vCPUs, summing to 21 min.", "Our DFT code, r²SCAN single point, 16 runs (36 atoms, 105 k-points, spin-polarised, light settings): 57 s to 11 min each on 16 vCPUs, summing to 65 min.", "Our DFT code, r²SCAN single point, 7 runs (36 atoms, 105 k-points, spin-polarised, light settings): 4.9 to 9.4 min each on 32 vCPUs (AMD EPYC), summing to 43 min.", "Our DFT code, r²SCAN single point, with its SCF unconverged, 6 runs (36 atoms, 105 k-points, spin-polarised, light settings): 8.6 to 20 min each on 16 vCPUs (AMD EPYC), summing to 70 min.", "Our DFT code, r²SCAN single point with band energies, 3 runs (36 atoms, 240 k-points, spin-polarised): from 2.0 min (bands at 34 k-points) to 2.9 min (bands at 130 k-points) on 16 vCPUs (AMD EPYC), summing to 7.2 min.", "Our DFT code, r²SCAN single point with density of states (36 atoms, 64 k-points, 512-point k-mesh for the density of states, spin-polarised): 2.9 min on 16 vCPUs (AMD EPYC).", "Our DFT code, r²SCAN+SOC single point with density of states (36 atoms, 64 k-points, 512-point k-mesh for the density of states): 29 min on 16 vCPUs (AMD EPYC).", "Our DFT code, r²SCAN+SOC single point with band energies (36 atoms, 64 k-points, bands at 15 k-points): 11 min on 16 vCPUs (AMD EPYC).", "Together these used 85 vCPU-hours."]}}